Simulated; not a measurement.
{"formula": "RbBe2ScCl8", "space_group": "R-3", "property": "refractive index and optical absorption", "method": {"name": "r²SCAN+rVV10 by independent particles, moved to HSE06's gap, without excitons, local fields, phonons or spin–orbit coupling", "program": "dft", "known_error": "In our tests on 54 crystals with direct gaps over 1.2 eV, it missed the refractive index measured below the gap by 3% on average, while Abbe numbers were about a quarter too high, and absorption near the edge was often only half the measured."}, "notes": ["The onsets rest on HSE06's gap, which is too narrow in such halides, and leave out excitons, which lower a real edge and so take back part of that error. In our tests on five, that gap lay from 1.5 eV under the measured edge of absorption to 0.3 above it.", "Coordinates of k are in the reciprocal axes of the conventional cell.", "The remaining notes are on the crystal's structure and ground state.", "The gap of a halide in r²SCAN+rVV10 is typically 25 to 35% too narrow, by our tests."], "values": {"refractive_index_at_long_wavelengths": 1.77, "electronic_permittivity": 3.12, "refractive_index_at_589_nm": 1.8, "refractive_index_at_589_nm_by_polarisation": {"across c": 1.79, "along c": 1.8}, "birefringence_at_long_wavelengths": 0.008, "birefringence_at_589_nm": 0.01, "abbe_number": 34, "onset_of_direct_absorption_at_1_per_μm_eV": 4.45, "onset_above_band_gap_eV": 0.04, "onset_of_direct_absorption_at_10_per_μm_eV": 5.24, "direct_absorption_at_589_nm_per_μm": 0, "efficiency_of_an_ideal_solar_cell_0.5_μm_thick_by_direct_absorption_percent": 0.0}, "structure": {"cell": {"a": 6.022, "c": 26.455}, "sites": [["Rb", "3a", 0, 0, 0], ["Be", "6c", 0, 0, 0.2487], ["Sc", "3b", 0, 0, 0.5], ["Cl", "6c", 0, 0, 0.3216], ["Cl", "18f", 0.009, 0.3461, 0.8884]], "relaxed_in": "r²SCAN+rVV10", "starting_structure": "a calculated one from the Alexandria database"}, "ground_state": {"method": "r²SCAN+rVV10", "program": "dft", "energy_above_hull_meV_per_atom": 31, "magnetic_order": "none"}, "notes_on_the_results": {"notes": ["Every transition is moved up by 1.13 eV, which makes the least direct gap 4.45 eV, as in HSE06. The band gap in HSE06 is 4.41 eV, and without phonons nothing is absorbed between the two.", "The transition across r²SCAN+rVV10's least direct gap, at a point near k = (0.65, −0.39, 0.73), is weak: its Kane energy 2|p|²/m is 0.02 eV, as a mean over polarisations (0.01 across c and 0.03 along c). The first transition at that point whose mean Kane energy is 1 eV or more lies 2.92 eV higher.", "The polarisations' onsets lie close together: their spread, from where one reaches 1 per μm to where all do, is 0.02 eV.", "Up to 11 eV, the mean ε₂, smoothed by 0.1 eV, has peaks of 1.9 at 5.5 eV, 2.2 at 6.0 eV and 2.1 at 7.5 eV."]}, "run_times": {"this_property": ["HSE06 single point with band energies (12 atoms, 25 k-points, bands at 5 k-points): 19 s on 16 vCPUs (Intel Xeon).", "r²SCAN+rVV10 single point with independent-particle optics (12 atoms, 81 k-points, 97 bands, k·p interpolation between the k-points): 44 s on 4 vCPUs (Intel Xeon).", "r²SCAN+rVV10 single point with independent-particle optics (12 atoms, 81 k-points, 1 k-point for the optics, 29 empty bands): 34 s on 4 vCPUs (Intel Xeon).", "Together these used 10 vCPU-minutes."]}}